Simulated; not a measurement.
{"title": "Diffusion of Ca through HfC, by Hf vacancies", "series": ["Ca in conducting carbides, on a metal's site", "Guests in HfC, on the Hf site"], "method": "Plane-wave PAW DFT in our DFT code, in a neutral periodic cell of the ideal crystal, of fixed size, at 0 K, with no zero-point energy or spin–orbit coupling. The learned potentials PET-MAD-S 1.6 and PET-OMat-S 1.0 proposed starting structures, and give none of the values. r²SCAN relaxed them with quicker settings: a 2×2×2 k-mesh, a smearing of 0.2 eV, coarser grids, larger cores for a host's late metals, and plane waves that fade out around 390 eV. r²SCAN's energies are single points at those structures, on a 5×5×5 mesh (interpolated from a coarser one) with that cutoff at 390 eV and a search for lower electronic and magnetic states, and are extrapolated from a smearing of 0.1 eV to none. PBEsol, RPBE and optB86b-vdW gave single points on the coarse mesh, with spin only where r²SCAN has moments and with those structures stretched to each one's own lattice, and take r²SCAN's correction for the mesh.", "search": "As the barrier was high, each potential led a search of its own. In the one that is kept, the potential found 141 forms and tried 529 paths between them. Over both, r²SCAN made 85 relaxations, screened the saddles that could matter by single points, and made 59 climbing-image elastic bands, from bent starts. No saddle's vibrations were calculated. The search allows one vacancy, within 6.0 Å of the guest, and at most one host atom on a wrong site, so it leaves out clusters of vacancies. This is diffusion through the perfect lattice, while in a real film grain boundaries are often much faster.", "definitions": "The migration barrier is the highest saddle of the lowest path found on which the guest can travel without end, over the defect's lowest form. The pair has to travel as a whole, so the vacancy must also get round the guest, or leave it and come back. A binding energy is positive where the two attract. The activation energies are the highest saddle over the lone guest on its site, with and without the cost of making the vacancy, and hold at low temperature while few guests are paired. But where a vacancy costs less than the binding energy, most guests on these sites are paired in equilibrium, so the one with equilibrium vacancies counts from the pair, and equals the migration barrier. Clusters aren't allowed for. A guest that prefers another sort of site has to pay that difference too. A removed host atom goes to a reservoir at either of two limits. Each is where the host meets that pure element (hexagonal close-packed Hf; diamond) or, if that comes first, where the other element's vacancies cost nothing. Each method has its own limits, which are named as in r²SCAN. These are outer bounds, which ignore antisites, the host's other compounds and any that the guest would form. A relaxation volume is by how much the defect would swell a free crystal, and directions are on the conventional cell's three axes.", "known_errors": "Against measurements, the main method's activation energies with equilibrium vacancies, taken at a pure element's chemical potential or midway between the two and not at these records' narrower limits, were 51% off on average (2.25 eV, and at worst 101% too high, for Mo in MoSi₂) for 10 cases in TiC, ZrC, NbC, NiAl, MoSi₂, TiSi₂, CoSi₂ and TiN, and 9 were too high. That misses our mark for the values. The other functionals erred alike. The cell's size and the search's limits explain a part. The rest, which wasn't tested, is probably that real samples are off stoichiometry, and diffuse by clusters of defects or along boundaries. So diffusion in a real film may be many decades faster. The barrier wasn't checked apart from the other terms. In tests, a final mesh 1.6 times as dense moved 9 barriers by 0.01 eV on average (0.4% of their size, and 0.03 eV at most), and 21 vacancies' formation energies by 0.03 eV on average (1.4% of their size, and 0.13 eV at most). Cells of twice the size moved 14 barriers by 0.09 eV on average (3.0% of their size, and 0.39 eV at most), and 12 vacancies' formation energies by 0.07 eV on average (2.3% of their size, and 0.29 eV at most). VASP in our DFT code's place moved 7 barriers by 0.01 eV on average (0.3% of their size, and 0.02 eV at most), and 4 vacancies' formation energies by 0.01 eV on average (0.3% of their size, and 0.02 eV at most). The search can miss a lower path or form. Of 53 routes that a test searched again, twice as hard and with other potentials, 4 ended with a saddle or a resting form over 0.1 eV lower, and 2 with one that much higher, by up to 23% of the barrier. Binding energies are less sure in proportion. The denser mesh moved 7 of them by 0.03 eV on average (9% of their size, and 0.06 eV at most), and the larger cells moved 10 by 0.04 eV (10%, and 0.14 eV at most).", "doubts": ["Some of these results are doubtful; see the notes after them."], "host": {"name": "HfC", "structure": "rock salt", "space_group": "Fm-3m (225)", "r²SCAN lattice constants, Å": [4.641, 4.641, 4.641], "r²SCAN bulk modulus, GPa": 245, "supercell": "128 sites, at least 13.13 Å from their images", "formation energy, eV per atom": {"r²SCAN": -1.14, "PBEsol": -1.0, "RPBE": -0.97, "optB86b-vdW": -1.05}, "r²SCAN mean Bader charges, e": {"Hf": 2.07, "C": -2.07}, "r²SCAN chemical potentials, in eV from the pure elements'": {"Hf-rich (where C vacancies cost nothing)": {"Hf": -0.84, "C": -1.44}, "C-rich": {"Hf": -2.28, "C": 0.0}}}, "values": {"migration barrier, eV": {"r²SCAN": 5.24, "PBEsol": 5.12, "RPBE": 4.94, "optB86b-vdW": 5.01}, "vacancy's formation energy, eV": {"against pure Hf": {"r²SCAN": 9.13, "PBEsol": 9.01, "RPBE": 8.19, "optB86b-vdW": 9.04}, "Hf-rich (where C vacancies cost nothing)": {"r²SCAN": 8.29, "RPBE": 7.36, "optB86b-vdW": 8.36}, "C-rich": {"r²SCAN": 6.85, "RPBE": 6.24, "optB86b-vdW": 6.94}}, "activation energy with equilibrium vacancies, eV": {"Hf-rich (where C vacancies cost nothing)": {"r²SCAN": 11.89, "PBEsol": 11.78, "RPBE": 10.78, "optB86b-vdW": 11.89}, "C-rich": {"r²SCAN": 10.45, "PBEsol": 10.56, "RPBE": 9.66, "optB86b-vdW": 10.47}}, "the lone vacancy": "It rebuilds itself, which gains 0.72 eV in r²SCAN with the quicker settings. Empty or shared sites: Hf, C. An atom of C lies off the sites, 1.35 Å from an atom of C.", "binding energy of the lowest pair, eV": {"r²SCAN": 1.64, "PBEsol": 1.55, "RPBE": 1.52, "optB86b-vdW": 1.49}, "activation energy at a fixed concentration of vacancies, eV": {"r²SCAN": 3.6, "RPBE": 3.42, "optB86b-vdW": 3.53}, "the path's highest hop that moves the guest": {"in which": "the guest moves 3.02 Å, an atom of C moves 1.98 Å and an atom of C moves 1.87 Å", "its top over the lowest pair, eV": {"r²SCAN": 4.31, "PBEsol": 4.34, "RPBE": 4.06, "optB86b-vdW": 4.18}}, "directions": "That barrier is for travel in all three dimensions."}, "rates": {"about": "Each is log₁₀ of a rate in s⁻¹, as ν exp(−E/kT) with that functional's energy. ν is 3.5 THz, the frequency in a sine-shaped well of the limiting hop's r²SCAN height, length and mass. That leaves out the entropy and the number of equivalent hops, which can add two or more decades, and an error of 0.1 eV is 0.75 decades at 400 °C.", "one pair's passages over the highest saddle": {"100 °C": {"r²SCAN": -58.2, "PBEsol": -56.6, "RPBE": -54.2, "optB86b-vdW": -55.1}, "400 °C": {"r²SCAN": -26.7, "PBEsol": -25.8, "RPBE": -24.4, "optB86b-vdW": -25.0}, "800 °C": {"r²SCAN": -12.0, "PBEsol": -11.5, "RPBE": -10.6, "optB86b-vdW": -11.0}}}, "the lowest form, in r²SCAN": {"form": "The guest is on a site of Hf, 0.18 Å from its centre. Empty or shared sites: C (2.2 Å from the guest), Hf (3.1 Å from the guest). An atom of C (3.4 Å from the guest) lies off the sites, 1.33 Å from an atom of C.", "guest's nearest atoms' distances, Å": {"C": [2.42, 2.42, 2.46, 2.47, 2.53]}, "guest's Bader charge, e": 1.33, "guest's Bader volume, Å³": 11.7, "guest's moment, μB": 0.09, "relaxation volume, Å³": 7.5, "atoms around the guest (x y z from it, Å)": "C -2.42 -0.04 -0.12; C 2.42 -0.04 -0.12; C 0.00 2.46 0.18; C 0.00 -2.47 -0.13; C 0.00 -0.05 -2.53; Hf -2.48 -0.04 2.15; Hf 2.49 -0.04 2.15; Hf -2.41 2.25 -0.12; Hf 2.42 2.25 -0.12; Hf 0.00 -2.52 2.14; Hf -2.31 -2.38 -0.15; Hf 2.31 -2.38 -0.15; Hf -2.29 -0.07 -2.46; Hf 2.30 -0.07 -2.46; Hf 0.00 2.24 -2.53; Hf 0.00 -2.38 -2.46; C 0.01 3.18 1.30"}, "the highest saddle, in r²SCAN": {"on a hop in which": "an atom of Hf moves 3.35 Å", "guest's nearest atoms' distances, Å": {"C": [2.4, 2.41, 2.44, 2.44, 2.44, 2.78]}, "guest's Bader charge, e": 1.3, "guest's Bader volume, Å³": 11.1, "guest's moment, μB": 0.08, "relaxation volume, Å³": 11.4, "atoms around the guest (x y z from it, Å)": "C -0.02 2.40 -0.03; C 0.10 -2.40 0.06; C 2.44 0.01 -0.08; C -0.01 -0.02 -2.44; C -2.44 -0.01 -0.04; C 0.76 -2.37 1.24; Hf 2.31 2.32 -0.06; Hf -2.34 2.31 -0.05; Hf -0.02 2.31 -2.37; Hf 2.31 0.01 -2.38; Hf -2.33 -0.01 -2.36; Hf -2.40 -2.29 -0.01; Hf -0.01 -2.31 -2.40; Hf -0.02 2.44 2.28; Hf 2.50 0.07 2.23; Hf -0.22 -1.42 3.06; Hf 2.47 -2.30 -0.20; Hf -2.59 0.04 2.25"}, "path": {"about": "Energies here are r²SCAN's with the quicker settings, over form A, which is the lowest with the final ones. These hops can be repeated without end, and each round advances the guest by 1.64 Å along [1 -1 0] on average.", "forms": {"A": {"energy, eV": 0.0, "form": "The guest is on a site of Hf, 0.18 Å from its centre. Empty or shared sites: C (2.2 Å from the guest), Hf (3.1 Å from the guest). An atom of C (3.4 Å from the guest) lies off the sites, 1.33 Å from an atom of C."}, "B": {"energy, eV": 0.07, "form": "The guest is on a site of Hf, 0.12 Å from its centre. Empty or shared sites: C (2.2 Å from the guest), Hf (3.2 Å from the guest). An atom of C (2.8 Å from the guest) lies off the sites, 1.33 Å from an atom of C."}, "C": {"energy, eV": 0.23, "form": "The guest is on a site of Hf, 0.23 Å from its centre. Empty or shared sites: C (2.2 Å from the guest), C (2.2 Å from the guest), Hf (3.1 Å from the guest). An atom of C (2.8 Å from the guest) lies off the sites, 1.39 Å from an atom of C. An atom of C (3.5 Å from the guest) lies off the sites, 1.35 Å from an atom of C."}, "D": {"energy, eV": 0.27, "form": "The guest is on a site of Hf, 0.21 Å from its centre. Empty or shared sites: C (2.2 Å from the guest), C (2.2 Å from the guest), Hf (3.1 Å from the guest). An atom of C (2.8 Å from the guest) lies off the sites, 1.43 Å from an atom of C. An atom of C (3.4 Å from the guest) lies off the sites, 1.51 Å from an atom of C."}, "E": {"energy, eV": 0.11, "form": "The guest is on a site of Hf, 0.22 Å from its centre. Empty or shared sites: C (2.2 Å from the guest), C (2.2 Å from the guest), Hf (3.1 Å from the guest). An atom of C (3.7 Å from the guest) lies off the sites, 1.48 Å from an atom of C. An atom of C (3.7 Å from the guest) lies off the sites, 1.48 Å from an atom of C."}, "F": {"energy, eV": 3.67, "form": "The guest is on a site of Hf, 0.05 Å from its centre. Empty or shared sites: C (2.3 Å from the guest), Hf (4.6 Å from the guest). An atom of C (2.3 Å from the guest) lies off the sites, 1.53 Å from an atom of C."}}, "hops": [{"from": "A", "to": "B", "in which": "the guest moves 3.02 Å, an atom of C moves 1.98 Å and an atom of C moves 1.87 Å", "top, eV": 4.27}, {"from": "B", "to": "C", "in which": "an atom of C moves 1.77 Å", "top, eV": 1.11}, {"from": "C", "to": "D", "in which": "an atom of C moves 0.74 Å and an atom of C moves 0.7 Å", "top, eV": 0.61}, {"from": "D", "to": "E", "in which": "an atom of C moves 1.18 Å", "top, eV": 0.62}, {"from": "E", "to": "D", "in which": "an atom of C moves 1.18 Å", "top, eV": 0.62}, {"from": "D", "to": "C", "in which": "an atom of C moves 0.74 Å and an atom of C moves 0.7 Å", "top, eV": 0.61}, {"from": "C", "to": "B", "in which": "an atom of C moves 1.77 Å", "top, eV": 1.11}, {"from": "B", "to": "F", "in which": "an atom of Hf moves 3.35 Å", "top, eV": 5.21}, {"from": "F", "to": "F", "in which": "an atom of C moves 0.65 Å", "top, eV": 3.93}, {"from": "F", "to": "B", "in which": "an atom of Hf moves 3.35 Å", "top, eV": 5.21}, {"from": "B", "to": "A", "in which": "an atom of C moves 1.25 Å", "top, eV": 0.64}]}, "notes_on_the_results": {"doubts": ["A host atom's hop limits the path, and atoms can take wrong sites well under its top. Cycles with two host atoms on wrong sites weren't tried, so the barrier is an upper bound."]}, "run_times": ["r²SCAN relaxation of the perfect supercell, in our DFT code (128 atoms): 133 s on 16 vCPUs (AMD EPYC).", "r²SCAN single points at the full cutoff, on the fine mesh with a search for lower electronic states, and on the coarse mesh, in our DFT code, 2 runs (127 to 128 atoms): 669 to 695 s each on 32 vCPUs (AMD EPYC).", "single points in PBEsol, RPBE, optB86b-vdW, in our DFT code, 2 runs (127 to 128 atoms): 291 to 339 s each on 8 vCPUs (AMD EPYC, Intel Xeon).", "relaxations of a reference crystal or molecule in each functional, in our DFT code, 8 runs (2 to 8 atoms): 4 to 20 s each on 8 vCPUs (AMD EPYC, Intel Xeon 6975P-C).", "a search for forms and paths with the learned potential PET-OMat-S 1.0, which only proposes structures (127 atoms): 2,153 s on 8 vCPUs (AMD EPYC).", "a stretch of the search for the lowest path, which is many r²SCAN relaxations and elastic bands, in our DFT code, 2 runs (127 atoms): 706 to 1,133 s each on one H100.", "a search for forms and paths with the learned potential PET-MAD-S 1.6, which only proposes structures (127 atoms): 13,284 s on 8 vCPUs (AMD EPYC).", "r²SCAN single points at the full cutoff, on the fine mesh with a search for lower electronic states, and on the coarse mesh, in our DFT code, 5 runs (127 to 128 atoms): 44 to 89 s each on one H100.", "single points in PBEsol, RPBE, optB86b-vdW, in our DFT code, 2 runs (127 to 128 atoms): 17 to 134 s each on one H100.", "a search for single sites' forms with the learned potential PET-OMat-S 1.0, which only proposes structures, 2 runs (127 to 128 atoms): 44 to 692 s each on 4 vCPUs (AMD EPYC, Intel Xeon).", "r²SCAN relaxations of one site, in our DFT code, 2 runs (127 to 128 atoms): 183 to 1,408 s each on 8 vCPUs (AMD EPYC, AMD EPYC 9755)."]}